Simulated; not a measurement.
{"formula": "C7H6AgI2NS", "space_group": "P2_1/c", "property": "electric field gradients and quadrupole couplings", "method": {"name": "r²SCAN+rVV10", "program": "dft", "known_error": "In our tests on 74 crystals, 83 quadrupole couplings of various elements lay typically 10% from the measured ones, and within 25% four times in five, though small ones can be far off."}, "notes": ["The gradients are for atoms at rest. Vzz is the tensor's principal value of largest size. A coupling is the size of eQVzz/h, for the isotope's tabulated quadrupole moment Q (Stone, IAEA, INDC(NDS)-0833, 2021). A site's number counts its element's sites in the structure's order.", "Spin–orbit coupling is left out, which can move the gradients at and beside I. In our tests it moved some heavy elements' by next to nothing, and Bi's in Bi₂Se₃ by over half.", "Our tests had no ²H, and no ¹⁴N in a molecule. Where water or a CH₃, NH₃ or NH₄ group turns, a measured coupling is an average, and can be far smaller.", "The remaining notes are on the crystal's structure and ground state.", "r²SCAN+rVV10 puts Cu's and Ag's filled d levels too high, so such a compound's gap is typically 0.6 to 1.1 eV too narrow, and can close.", "With spin–orbit coupling a gap in r²SCAN+rVV10 is usually too narrow, so it needn't be nearer the real one than the gap without."], "caution": "Some of these results are doubtful; see the notes after them.", "values": {"sites": {"Ag": {"Vzz_1e21_V_per_m2": -4.22, "asymmetry": 0.87}, "C1": {"Vzz_1e21_V_per_m2": -2.85, "asymmetry": 0.72}, "C2": {"Vzz_1e21_V_per_m2": -2.63, "asymmetry": 0.31}, "C3": {"Vzz_1e21_V_per_m2": 2.75, "asymmetry": 0.44}, "C4": {"Vzz_1e21_V_per_m2": -2.48, "asymmetry": 0.28}, "C5": {"Vzz_1e21_V_per_m2": 3.16, "asymmetry": 0.06}, "C6": {"Vzz_1e21_V_per_m2": 2.69, "asymmetry": 0.45}, "C7": {"Vzz_1e21_V_per_m2": 3.16, "asymmetry": 0.07}, "N": {"Vzz_1e21_V_per_m2": -3.12, "asymmetry": 0.7, "isotope": "14N", "quadrupole_coupling_size_MHz": 1.54, "highest_NQR_line_MHz": 1.42}, "H1": {"Vzz_1e21_V_per_m2": 2.74, "asymmetry": 0.07, "isotope": "2H", "quadrupole_coupling_size_MHz": 0.19, "highest_NQR_line_MHz": 0.146}, "H2": {"Vzz_1e21_V_per_m2": 2.89, "asymmetry": 0.16, "isotope": "2H", "quadrupole_coupling_size_MHz": 0.2, "highest_NQR_line_MHz": 0.158}, "H3": {"Vzz_1e21_V_per_m2": 2.8, "asymmetry": 0.07, "isotope": "2H", "quadrupole_coupling_size_MHz": 0.193, "highest_NQR_line_MHz": 0.148}, "H4": {"Vzz_1e21_V_per_m2": 2.8, "asymmetry": 0.05, "isotope": "2H", "quadrupole_coupling_size_MHz": 0.194, "highest_NQR_line_MHz": 0.148}, "H5": {"Vzz_1e21_V_per_m2": 2.86, "asymmetry": 0.07, "isotope": "2H", "quadrupole_coupling_size_MHz": 0.198, "highest_NQR_line_MHz": 0.152}, "H6": {"Vzz_1e21_V_per_m2": 2.83, "asymmetry": 0.05, "isotope": "2H", "quadrupole_coupling_size_MHz": 0.196, "highest_NQR_line_MHz": 0.149}, "S": {"Vzz_1e21_V_per_m2": 16.8, "asymmetry": 0.52, "isotope": "33S", "quadrupole_coupling_size_MHz": 28.2, "highest_NQR_line_MHz": 14.7}, "I1": {"Vzz_1e21_V_per_m2": -12.9, "asymmetry": 0.37, "Vzz_axis": "at 27° to the line to its nearest atom, an H", "isotope": "127I", "quadrupole_coupling_size_MHz": 215, "highest_NQR_line_MHz": 62.8}, "I2": {"Vzz_1e21_V_per_m2": -19.7, "asymmetry": 0.18, "Vzz_axis": "at 89° to its shortest bond (to Ag)", "isotope": "127I", "quadrupole_coupling_size_MHz": 327, "highest_NQR_line_MHz": 97.6}}}, "structure": {"cell": {"a": 10.548, "b": 13.662, "c": 7.584, "beta": 100.65}, "sites": [["Ag", "4e", 0.1413, 0.2422, 0.153], ["C", "4e", 0.1565, 0.6067, 0.12], ["C", "4e", 0.2893, 0.5874, 0.3896], ["C", "4e", 0.33, 0.5579, 0.5665], ["C", "4e", 0.3683, 0.6429, 0.2978], ["C", "4e", 0.4522, 0.5863, 0.65], ["C", "4e", 0.4914, 0.6708, 0.3825], ["C", "4e", 0.4683, 0.1417, 0.941], ["N", "4e", 0.1708, 0.5696, 0.2823], ["H", "4e", 0.0689, 0.5992, 0.0212], ["H", "4e", 0.1018, 0.5257, 0.3221], ["H", "4e", 0.268, 0.5145, 0.635], ["H", "4e", 0.3723, 0.1619, 0.8724], ["H", "4e", 0.4459, 0.2131, 0.1863], ["H", "4e", 0.4878, 0.5648, 0.7879], ["S", "4e", 0.2875, 0.6684, 0.0811], ["I", "4e", 0.0094, 0.639, 0.6435], ["I", "4e", 0.2538, 0.1213, 0.4416]], "relaxed_in": "r²SCAN+rVV10", "starting_structure": "a measured one from the Crystallography Open Database"}, "ground_state": {"method": "r²SCAN+rVV10", "program": "dft", "energy_above_hull_meV_per_atom": 174, "magnetic_order": "none"}, "notes_on_the_results": {"notes": ["By Löwdin's projections, I1's p orbital along the axis of Vzz holds 1.92 electrons, and the two across it 1.84 each on average; I2's p orbital along the axis of Vzz holds 1.94 electrons, and the two across it 1.82 each on average. These counts move charge from anions to cations, so they compare only between sites with like neighbours, and to about 0.03 electron. In our tests an imbalance of under 0.2 electron followed the gradient poorly.", "Where the asymmetry is near 1, Vzz's sign and axis say little.", "The remaining notes are on the crystal's structure and ground state.", "The ground state's band edges weren't searched for again with spin–orbit coupling, so its gap with that may be too wide."]}, "run_times": {"this_property": ["r²SCAN+rVV10 single point with electric field gradients (72 atoms, 40 k-points): 25 s on 16 vCPUs (AMD EPYC).", "r²SCAN+rVV10 single point (72 atoms, 40 k-points): 42 s on 16 vCPUs (AMD EPYC).", "Together these used 18 vCPU-minutes."]}}